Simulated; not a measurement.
{"subject": "Diffusion of one Ir adatom on Ir(111) with Ru in a quarter of its top layer", "series": ["Ir adatoms on Ir(111), with a solute in a quarter of its top layer, in which the solute changes"], "substrate": "The cell has Ir₆₀Ru₄ and one adatom, in 10.84 × 10.84 Å at 60°, and is 22.1 Å high. It was cut from the fcc crystal (a = 3.834 Å in r²SCAN+rVV10), with close-packed rows along x, and its lowest 32 atoms are held. The added element's arrangement is a chosen model, p(2×2), and wasn't compared with others, such as mixed, clustered or misfitted ones. The clean slab was relaxed in each semilocal method, also from one random shake, which found nothing lower by over 0.02 eV. No other reconstruction was tried, whatever the real face does.", "method": {"r²SCAN+rVV10": "Plane-wave PAW in the DFT code, with a cutoff of 570 eV (the middle of a smooth one), 3 × 3 k-points centred on Γ, Gaussian smearing of 0.15 eV extrapolated to zero, and a dipole correction. Spin is collinear, with a free moment. Each site and saddle is converged to 0.03 eV/Å on DFT's own forces, and each saddle's DFT curvature along its path is negative or nearly zero, unless a doubt says otherwise. Forces had an SCF tolerance of 1e-6 eV an atom, which is looser than the default. Each energy had the default, and the program's search for lower electronic states.", "PBEsol": "Converged in the same way at its own lattice constant (-0.1%), with a cutoff of 420 eV. Its points began at r²SCAN+rVV10's, and it had no search of its own for other sites or paths.", "RPBE": "Converged in the same way at its own lattice constant (+1.4%), with a cutoff of 420 eV. Its points began at r²SCAN+rVV10's, and it had no search of its own for other sites or paths.", "search": "The learned potential PET-MAD-S v1.6.0 and then PET-OMat-S v1.0.0, corrected to this case's 21 r²SCAN+rVV10 points, proposed the structures. From 12 unlike places it found 4 sites and traced 6 paths between sites, and 6 exchanges with one surface atom, of which DFT followed the lowest if it came within about 0.6 eV of the hops. Every energy here is DFT's, but which sites a saddle joins, and the stability of each point in other directions, rest on that corrected potential. An exchange that DFT didn't follow can still end far below the adatom's lowest site.", "left_out": "The energies have no zero-point or thermal part, and no spin–orbit coupling. The cell is neutral, and the surface has no defects but those named."}, "known_errors": ["No measurement on a strained, capped, alloyed or partly covered metal was compared. Against 87 measured barriers on flat faces, mostly of metals, r²SCAN+rVV10's median error is 26% (0.08 eV), more often too high than too low, which misses our mark of 20%. Between cases that share an adatom or a substrate and differ by over 0.1 eV, it has the right order in 169 of 186 pairs, with a mean error of 47% of the mean difference. The measurements have errors too, and those of different laboratories sometimes differ severalfold. On the 67 that all three have, the median errors are 25% in r²SCAN+rVV10, 26% in PBEsol and 19% in RPBE.", "Against 26 measured adsorption energies of metal atoms, nearly all on metals, r²SCAN+rVV10's median error is 26% (0.53 eV; always guessing the measured median gives 15%), and it binds too strongly in 21. That misses our mark of 10%.", "A harder search from other starts, begun on another potential, was made for 24 random cases of this sort. It changed none of 31 barriers by over 0.03 eV, and 2 more had a value in only one of the searches. Rearranged structures are only met by chance, and it met one over 0.1 eV below the usual search's lowest in 1 of those cases. In one its lowest site was 1.6 eV (20%) higher.", "In 15 random cases on flat metals, two more layers with a finer k-mesh and more vacuum changed barriers by a mean of 0.01 eV (2% of their mean size) and at most 0.03 eV, and adsorption energies by a mean of 0.04 eV (1% or less of their mean size) and at most 0.14 eV. In 1 case the larger cell gave no barrier. In one more the two cells' lowest sites were unlike structures, 2.8 eV apart.", "In 11 random cases on flat metals, a wider cell changed barriers by a mean of 0.01 eV (3% of their mean size) and at most 0.07 eV, and adsorption energies by a mean of 0.04 eV (1% of their mean size) and at most 0.11 eV. In one more the two cells' lowest sites were unlike structures, 1.1 eV apart."], "meanings": "An adsorption energy is from the clean slab and the free atom, and is negative where the atom binds. A barrier for hopping is the highest saddle on the lowest route that was found from the adatom's lowest site to a copy of it, less that site's energy. A structure counts as rearranged, and not as a site, if an atom of the slab has left its place, or if the adatom lies over 2 Å below where it would touch the slab from above (by covalent radii).", "energies_eV": {"barrier for hopping, in the easiest direction": {"r²SCAN+rVV10": 0.383, "PBEsol": 0.478, "RPBE": 0.412}, "adsorption energy": {"r²SCAN+rVV10": -5.51, "PBEsol": -6.261, "RPBE": -4.835}}, "agreement_between_methods": ["The barrier for hopping spans 0.095 eV among these 3 methods, or 22% of their mean size.", "The adsorption energy spans 1.426 eV among these 3 methods, or 26% of their mean size.", "They agree on the sign of each energy that more than one of them gives."], "rates_per_second": {"about": "At 25, 100, 250 and 400 °C, for crossing one copy of that saddle from the site that its barrier counts from, by transition-state theory with no tunnelling or recrossing. Every method takes r²SCAN+rVV10's prefactors, which treat the adatom alone, on a held slab, as a quantum harmonic oscillator. The prefactors haven't been checked against measurements, and an error of 0.1 eV in a barrier changes a rate 49-fold at 25 °C and 5.6-fold at 400 °C.", "hopping, in the easiest direction": {"prefactor": "2.3e12, 2.3e12, 2.3e12, 2.3e12 (from vibrations of 2.7, 2.8 and 4.7 THz at the site, and 3.1 and 5.0 THz across the saddle)", "r²SCAN+rVV10": "7.8e5, 1.6e7, 4.7e8, 3.1e9", "PBEsol": "1.9e4, 8.1e5, 5.7e7, 6.1e8", "RPBE": "2.5e5, 6.3e6, 2.5e8, 1.9e9", "fastest_over_slowest": "40, 19, 8.2, 5.1"}}, "routes_in_r²SCAN+rVV10": {"barrier for hopping, in the easiest direction": "Routes of this height span the whole plane. On the corrected potential one of them has 4 moves, of 1.6, 1.6, 1.5 and 1.5 Å, and advances by (-5.4, 0.0) Å."}, "sites_and_saddles_in_r²SCAN+rVV10": {"lowest site": {"place": "an hcp hollow (above an atom of the second layer)", "nearest_neighbours_A": "1 Ru at 2.38, 2 Ir at 2.45", "height_over_the_clean_slab's_outermost_atom_A": 1.78, "most_displaced_atom_of_the_slab": "Ru, by 0.16 Å", "adatom's_Bader_charge_e": -0.13, "adatom's_Hirshfeld_moment_muB": 0.81, "cell's_moment_muB": 1.41, "change_in_the_work_function_eV": -0.43, "atoms_around_the_adatom_A": "Ir 0.00 0.00 0.00; Ru -1.43 0.82 -1.72; Ir 1.53 0.82 -1.72; Ir 0.05 -1.74 -1.72; Ir 0.06 3.13 -1.78; Ir -2.68 -1.61 -1.78; Ir 2.79 -1.61 -1.78; Ir 0.05 -0.03 -3.92"}, "saddle of the hop": {"energy_over_the_lowest_site_eV": 0.383, "place": "a bridge", "nearest_neighbours_A": "2 Ir at 2.40", "height_over_the_clean_slab's_outermost_atom_A": 1.92, "most_displaced_atom_of_the_slab": "Ir, by 0.14 Å", "adatom's_Bader_charge_e": -0.09, "adatom's_Hirshfeld_moment_muB": 1.27, "cell's_moment_muB": 2.05, "change_in_the_work_function_eV": -0.49, "adatom's_rough_share_of_the_motion_along_the_path": 0.93, "atoms_around_the_adatom_A": "Ir 0.00 0.00 0.00; Ir -0.71 -1.30 -1.88; Ir 0.77 1.27 -1.88; Ir 2.03 -1.17 -1.86; Ru -2.03 1.17 -1.87; Ir -3.41 -1.19 -1.92; Ir -0.68 3.55 -1.92; Ru 3.42 1.18 -1.93; Ru 0.69 -3.56 -1.93; Ir -0.68 0.39 -4.07"}}, "clean_surface": {"work_function_eV": {"r²SCAN+rVV10": 5.52, "PBEsol": 5.51, "RPBE": 5.24}, "top_layer's_d_band_centre_from_the_Fermi_level_eV": {"r²SCAN+rVV10": {"Ir": -2.31, "Ru": -1.62}}}, "free_atom": {"moment_muB": {"r²SCAN+rVV10": 3.0, "PBEsol": 3.0, "RPBE": 3.0}}, "run_times": ["r²SCAN+rVV10 relaxation of a bulk metal in the DFT code (1 atoms): 12 s on 8 vCPUs (AMD EPYC).", "r²SCAN+rVV10 relaxation of a clean slab (64 atoms): 5,010 s on 16 vCPUs (Intel Xeon).", "search for sites and paths on the learned potential PET-MAD-S v1.6.0 (65 atoms): 397 s on 8 vCPUs (AMD EPYC).", "r²SCAN+rVV10 single points that steer the search in the DFT code, 5 runs (65 atoms): 195 to 383 s each on 16 vCPUs (AMD EPYC, Intel Xeon).", "search for sites and paths on the learned potential PET-OMat-S v1.0.0, corrected to the DFT points so far, 3 runs (65 atoms): 100 to 154 s each on 8 vCPUs (AMD EPYC, Intel Xeon).", "r²SCAN+rVV10 points that settle a minimum, and its search for lower states, in the DFT code (65 atoms): 1,159 s on 16 vCPUs (Intel Xeon).", "r²SCAN+rVV10 points that settle a saddle, and its search for lower states, in the DFT code, 3 runs (65 atoms): 884 to 1,282 s each on 16 vCPUs (AMD EPYC, Intel Xeon).", "r²SCAN+rVV10 single point of a clean slab, with the search for lower states, in the DFT code (64 atoms): 1,245 s on 16 vCPUs (AMD EPYC).", "r²SCAN+rVV10 states of a free atom in the DFT code (1 atoms): 242 s on 8 vCPUs (AMD EPYC).", "r²SCAN+rVV10 single points for the adatom's vibrations in the DFT code, 2 runs (65 atoms): 781 to 1,118 s each on 16 vCPUs (Intel Xeon).", "PBEsol relaxation of a bulk metal in the DFT code (1 atoms): 8 s on 8 vCPUs (AMD EPYC).", "PBEsol relaxation of a clean slab, 2 runs (64 atoms): 20 to 417 s each on 16 vCPUs (AMD EPYC, Intel Xeon).", "PBEsol single point of a clean slab, with the search for lower states, in the DFT code (64 atoms): 208 s on 16 vCPUs (AMD EPYC).", "PBEsol states of a free atom in the DFT code (1 atoms): 30 s on 8 vCPUs (AMD EPYC).", "PBEsol points that settle a minimum, and its search for lower states, in the DFT code (65 atoms): 313 s on 16 vCPUs (Intel Xeon).", "PBEsol points that settle a saddle, and its search for lower states, in the DFT code, 2 runs (65 atoms): 408 to 796 s each on 16 vCPUs (Intel Xeon).", "RPBE relaxation of a bulk metal in the DFT code (1 atoms): 9 s on 8 vCPUs (AMD EPYC).", "RPBE relaxation of a clean slab, 2 runs (64 atoms): 25 to 331 s each on 16 vCPUs (AMD EPYC, Intel Xeon).", "RPBE single point of a clean slab, with the search for lower states, in the DFT code (64 atoms): 595 s on 16 vCPUs (Intel Xeon).", "RPBE states of a free atom in the DFT code (1 atoms): 49 s on 8 vCPUs (AMD EPYC).", "RPBE points that settle a minimum, and its search for lower states, in the DFT code (65 atoms): 291 s on 16 vCPUs (AMD EPYC).", "RPBE points that settle a saddle, and its search for lower states, in the DFT code, 2 runs (65 atoms): 464 to 629 s each on 16 vCPUs (Intel Xeon)."]}